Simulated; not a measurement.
{"formula": "KNO2", "space_group": "P2_1/c", "property": "spin–orbit splittings at the band edges", "method": {"name": "r²SCAN with spin–orbit coupling", "program": "dft", "known_error": "In our tests on 11 semiconductors with no atom heavier than tellurium, r²SCAN's split-off energies were typically 5% under the measured ones (in Carrier and Wei, arXiv:cond-mat/0403409), while its gaps are usually too narrow, and its spin splittings have had only one test against measurement (Sakano et al., arXiv:1205.3005)."}, "notes": ["The bands, and so the gap, were made self-consistent with spin–orbit coupling, with no atom moved.", "The crystal has an inversion, which with time reversal keeps every level twofold, so no band's spins are split.", "Coordinates of k are in the reciprocal axes of the conventional cell.", "The remaining notes are on the crystal's structure and ground state.", "The gap in r²SCAN is typically 20 to 30% too narrow, by our tests."], "structure": {"cell": {"a": 4.384, "b": 9.725, "c": 6.925, "beta": 107.47}, "sites": [["K", "4e", 0.0842, 0.1384, 0.285], ["N", "4e", 0.4275, 0.5909, 0.6806], ["O", "4e", 0.2965, 0.0888, 0.6953], ["O", "4e", 0.3461, 0.7029, 0.5892]], "relaxed_in": "r²SCAN", "starting_structure": "a calculated one from the Materials Project"}, "values": {"r²SCAN_gap_without_the_coupling_eV": 2.95, "r²SCAN_gap_with_the_coupling_eV": 2.95, "valence_top_at": "near k = (0.5, 0.33, 0)", "conduction_bottom_at": "near k = (0.08, 0, 0.33)", "valence_spin_splitting_meV": 0, "valence_spin_splitting_coefficient_α_eV_Å": 0, "conduction_spin_splitting_meV": 0, "conduction_spin_splitting_coefficient_α_eV_Å": 0}, "ground_state": {"method": "r²SCAN", "program": "dft", "energy_above_hull_meV_per_atom": 16, "magnetic_order": "none"}, "notes_on_the_results": {"notes": ["Without the coupling, neither edge is a threefold level that lies clear of the other bands, so no split-off energy is given."]}, "run_times": {"this_property": ["r²SCAN+SOC single point with band energies (16 atoms, 40 k-points, with a search for the band edges over many further k-points): 19 s on 16 vCPUs (AMD EPYC)."]}}